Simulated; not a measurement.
{"material": "amorphous Ge₈S₈₃Se₉", "nominal_atomic_percent": {"Ge": 8.0, "S": 83.0, "Se": 9.0}, "how_its_cells_were_made": "A learned potential (a NEP) cooled 6 melts of about 100 atoms (starting temperature 1200 K) at 0.7 K/ps, under 0.3 GPa, and another, PET-MAD, annealed them. VASP, in r²SCAN+rVV10 without spin, then relaxed each glass's atoms and volume at 0 K. The melts were cooled under a load, which was chosen to bring six trial glasses near their measured densities. So fast a quench leaves more disorder than a real glass has, and the composition may really crystallise or unmix.", "cell": "Number 5 of 6. One cell's values scatter about the glass's.", "atoms_in_the_cell": {"Ge": 8, "S": 83, "Se": 9}, "structure": {"method": "A learned potential's quench, last relaxed in r²SCAN+rVV10 by our DFT code.", "cubic_cell_side_angstrom": 13.975, "positions_angstrom": {"Ge": [[1.62, 6.94, 6.29], [7.43, 2.81, 0.74], [0.63, 10.37, 6.69], [13.81, 9.69, 13.32], [2.68, 6.42, 3.56], [11.49, 5.91, 10.17], [2.87, 12.22, 4.91], [10.45, 13.86, 7.11]], "S": [[8.38, 12.95, 9.6], [11.41, 1.73, 6.23], [9.74, 0.3, 3.96], [13.14, 11.87, 13.23], [0.62, 5.28, 7.46], [0.67, 7.1, 4.27], [9.8, 1.02, 11.72], [12.22, 3.35, 12.34], [1.76, 10.31, 4.8], [0.93, 2.86, 10.42], [1.92, 5.38, 12.31], [0.42, 8.84, 1.34], [3.72, 6.61, 5.55], [0.19, 12.05, 2.0], [6.81, 10.23, 12.44], [9.15, 7.09, 1.12], [12.27, 11.65, 2.87], [10.72, 4.67, 11.87], [10.04, 8.68, 2.26], [1.93, 0.81, 2.1], [3.05, 10.38, 12.34], [0.76, 4.51, 1.68], [11.97, 8.44, 13.03], [1.29, 9.54, 11.6], [10.55, 5.66, 1.22], [3.63, 13.77, 10.55], [2.07, 13.54, 11.85], [6.73, 8.18, 12.71], [7.19, 4.71, 13.52], [13.36, 3.48, 2.8], [9.72, 12.68, 5.31], [8.65, 9.71, 6.5], [6.86, 11.88, 8.63], [5.3, 3.52, 7.47], [5.46, 4.57, 10.75], [9.49, 4.09, 8.26], [7.5, 6.52, 3.94], [6.94, 3.46, 2.86], [4.01, 12.27, 2.97], [10.07, 7.64, 10.15], [1.77, 3.29, 12.2], [9.89, 8.16, 6.86], [0.06, 6.18, 12.45], [0.71, 3.67, 6.28], [10.36, 11.11, 11.55], [5.33, 6.57, 10.22], [13.63, 13.43, 8.08], [6.66, 0.96, 6.22], [12.45, 10.7, 6.13], [2.37, 9.3, 1.83], [11.62, 1.0, 4.29], [0.09, 0.13, 1.61], [4.87, 1.3, 11.19], [9.59, 2.09, 0.84], [6.06, 11.74, 5.29], [11.71, 12.82, 8.65], [4.4, 11.97, 6.54], [3.4, 7.55, 1.73], [8.79, 0.63, 8.45], [5.03, 1.22, 5.0], [4.9, 7.55, 11.98], [1.17, 8.51, 7.82], [13.58, 6.69, 10.47], [5.27, 10.76, 3.7], [12.18, 4.82, 3.9], [12.43, 11.7, 11.35], [2.0, 2.22, 7.45], [6.2, 5.4, 2.8], [8.5, 9.84, 2.83], [6.05, 1.07, 0.46], [5.58, 1.57, 7.9], [10.36, 4.61, 3.04], [1.26, 13.77, 5.12], [2.57, 4.33, 2.69], [2.71, 12.15, 13.27], [11.47, 4.81, 8.21], [7.33, 4.25, 11.5], [2.6, 3.15, 9.05], [0.89, 11.84, 8.41], [12.39, 10.09, 4.15], [6.31, 11.05, 0.28], [1.93, 1.43, 4.09], [9.7, 0.38, 13.67]], "Se": [[11.88, 1.48, 11.18], [4.72, 3.38, 5.24], [8.17, 11.54, 1.38], [7.39, 9.79, 8.4], [7.19, 6.0, 6.04], [8.71, 4.12, 6.25], [11.17, 8.76, 8.59], [10.45, 10.01, 13.43], [6.53, 0.43, 12.36]]}}, "density": {"method": "The volume that VASP's r²SCAN+rVV10 gave after the learned potential's quench.", "known_error": "It was about 4% under the measured density in 32 chalcogenide glasses and films.", "g_per_cm3": 2.4}, "thermal_conductivity": {"method": "Calculated by the harmonic theory of Allen and Feldman, in r²SCAN+rVV10 without spin, by our plane-wave PAW DFT code. That relaxed the cell's atoms again at its volume, to 0.003 eV/Å, and found its force constants by perturbation theory, at 300 eV and Γ. They were interpolated to 4×4×4 wavevectors, with the long-ranged forces of the Born charges. A mode's diffusivity sums its couplings to the others by the heat flux, and we gave that sum's delta function a Gaussian's standard deviation of 0.62 meV, which is four spacings of the lower half of the modes. The modes have Bose–Einstein statistics, and the structure is frozen at every temperature. Anharmonicity, the long free paths of sound waves, any electrons' heat and a film's interfaces are left out.", "known_error": "It usually reads low, and it failed its check on changes. For about 35 chalcogenide glasses and films at room temperature, it gave a median of about 0.75 of the measured value, and 0.6 to 1.15 for eight in ten. Most bulk selenides read about 0.7, as did Ge₂Sb₂Te₅, the best-measured film, while one laboratory's films and two Te-rich glasses mostly read high. It followed the changes among bulk Ge–Ga–Se glasses, but among like tellurides it did worse than assuming none. Other temperatures are unchecked, and many such glasses soften or crystallise below 600 K.", "at_300_k_w_per_m_k": 0.141, "along_x_y_and_z_at_300_k_w_per_m_k": [0.127, 0.159, 0.136], "by_temperature_w_per_m_k": {"100 K": 0.125, "150 K": 0.134, "200 K": 0.137, "250 K": 0.139, "300 K": 0.141, "400 K": 0.142, "500 K": 0.143, "600 K": 0.143}}, "dielectric_response": {"method": "Perturbation theory in r²SCAN+rVV10 by our DFT code, on one shifted k-point, with the ions' part from the harmonic modes at Γ. One soft mode can dominate that part in a cell.", "known_error": "These weren't checked against measurements, and defect levels in a quenched cell's gap can inflate them. In 99 chalcogenide cells the electronic constant was a median 6% above that of a method in VASP, and the static one 9%.", "electronic_dielectric_constant": 4.83, "static_dielectric_constant": 5.46, "mean_born_charges_e": {"Ge": 2.36, "S": -0.25, "Se": 0.25}}, "run_times": ["r²SCAN+rVV10 relaxation, perturbation theory with a field and Allen–Feldman sums in our DFT code (100 atoms): 547 s on 16 vCPUs (AMD EPYC)."]}